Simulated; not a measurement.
{"guest": "H", "face": "Ni(100)", "about": "H in place of Ni, from the face inwards. That bears on whether it gathers at the face of a growing film of Ni, or is buried in it.", "method": "Plane-wave PAW DFT in VASP 6.6.1, with its usual datasets at 450 eV. rev-vdW-DF2 made the structures, from the proposals of the learned potential PET-MAD. RPBE, BEEF-vdW and r²SCAN+rVV10 are single points on those, with all lengths scaled to each one's own lattice. The face is an ideal one, in a small cell with no other defect, and energies are electronic unless they say otherwise. The slab is Ni63, 10.4 Å thick with its lowest 18 atoms held, in a cell of 0.55 nm² by 24 Å. Its k-mesh is 3×3 for structures and 5×5 for energies, which are extrapolated from a Gaussian smearing of 0.2 eV, and have a dipole correction. The slab is a ferromagnet in every run, and rev-vdW-DF2's nonlocal term has its form for spin. Against rev-vdW-DF2's, lengths are +1.8% in RPBE, +1.2% in BEEF-vdW, -0.6% in r²SCAN+rVV10. The guest is counted from ½ H2, in the gas, and the atom that it replaces from ferromagnetic solid Ni.", "search": "One Ni atom was replaced in each of 4 of its planes. At each site, PET-MAD relaxed 32 starts up to 1.5 Å off the site, and DFT the lowest one or two that stayed within 2.4 Å of it and left the other atoms on theirs. Any structure in which whole planes of the film had slid was set aside, even if lower, since these values are for the unfaulted film. The guest may be lower between the atoms, on top of the face, or where a neighbour has filled the site, none of which is sought here, and nor is any barrier.", "known_errors": ["Our check against measurements, mostly quoted ones, had only lone atoms in pure metals, with no halogen and only two on a lattice site. It added the interstitials' zero-point energies. For the deepest H's energy against the enthalpy of solution in the bulk, in 14 cases (H), rev-vdW-DF2 was off by a mean 0.11 eV (24% of their mean size), and by 21% in the changes between them, which met our mark. The first figure is 42% in RPBE, 52% in BEEF-vdW and 23% in r²SCAN+rVV10. For the face's state against the deepest, beside the enthalpy of segregation, in 15 cases (C, S, Si and H), rev-vdW-DF2 was off by a mean 0.29 eV (23% of their mean size), and by 56% in the changes between them, which missed our mark. The first figure is 25% in RPBE, 25% in BEEF-vdW and 30% in r²SCAN+rVV10. Those on a lattice site were off by 0.70 eV (50%) and 0.75 eV (79%), against measurements that we had marked beforehand as weak.", "In random samples, the differences between a case's states and tops moved by a mean 0.01 eV (1% of their mean size) and at most 0.10 eV, in 174 cases, with two more k-points each way in rev-vdW-DF2. Lone atoms' formation energies then moved by a mean 0.01 eV (1% of their mean size) and at most 0.14 eV, in 171 cases. The Bader charges' grid wasn't tested.", "Our DFT code, a second code with its own datasets, differed on the energies between states and tops by a mean 0.02 eV (1% of their mean size) and at most 0.14 eV, in 122 cases, and in r²SCAN+rVV10 by a mean 0.02 eV (1% of their mean size) and at most 0.15 eV, in 122 cases. It didn't repeat the formation energies.", "On lattice sites, a larger slab moved those differences in rev-vdW-DF2 by a mean 0.11 eV (13% of their mean size) and at most 0.53 eV, in 18 cases, and the formation energies by a mean 0.09 eV (5% of their mean size) and at most 0.59 eV, in 20 cases.", "Between the atoms, a larger slab moved those differences in rev-vdW-DF2 by a mean 0.08 eV (4% of their mean size) and at most 0.37 eV, in 9 cases, and the formation energies by a mean 0.05 eV (4% of their mean size) and at most 0.20 eV, in 9 cases.", "With three times the starts, on the same potential, 1 of 119 states and 1 of 15 tops were new or over 0.05 eV lower."], "sites": [{"site_under_the_outermost_atoms_Å": 0.0, "the_guest_lies": "at the side of the vacancy, whose own cost these energies include", "formation_energy_eV": {"rev-vdW-DF2": 0.13, "RPBE": 0.21, "BEEF-vdW": 0.27, "r²SCAN+rVV10": 0.0, "range": "0.27 eV, 177% of their mean size", "signs": "too near zero to tell"}, "energy_over_that_at_5.2_Å_eV": {"rev-vdW-DF2": -1.21, "RPBE": -1.14, "BEEF-vdW": -1.21, "r²SCAN+rVV10": -1.41, "range": "0.27 eV, 22% of their mean size", "signs": "agree"}, "in_rev-vdW-DF2": {"move_off_the_site_Å": 2.08, "height_over_the_clean_face's_outermost_atoms_Å": 0.61, "nearest_neighbours_Å": {"Ni": [1.66, 1.82, 1.82]}, "bader_charge_e": -0.24, "largest_move_of_a_film_atom_Å": 0.05, "change_of_the_cell's_moment_μB": -1.0, "it_and_its_neighbours_Å": "H 0.00 0.00 0.61; Ni -1.09 1.09 -0.01; Ni -1.02 -1.38 0.00; Ni 1.38 1.02 0.00"}}, {"site_under_the_outermost_atoms_Å": 1.7, "the_guest_lies": "at the side of the vacancy, whose own cost these energies include", "formation_energy_eV": {"rev-vdW-DF2": 0.76, "RPBE": 0.78, "BEEF-vdW": 0.89, "r²SCAN+rVV10": 0.67, "range": "0.22 eV, 28% of their mean size", "signs": "agree"}, "energy_over_that_at_5.2_Å_eV": {"rev-vdW-DF2": -0.59, "RPBE": -0.58, "BEEF-vdW": -0.59, "r²SCAN+rVV10": -0.73, "range": "0.15 eV, 24% of their mean size", "signs": "agree"}, "in_rev-vdW-DF2": {"move_off_the_site_Å": 2.2, "height_over_the_clean_face's_outermost_atoms_Å": 0.51, "nearest_neighbours_Å": {"Ni": [1.8, 1.8, 1.8, 1.8]}, "bader_charge_e": -0.24, "largest_move_of_a_film_atom_Å": 0.09, "change_of_the_cell's_moment_μB": -0.8, "it_and_its_neighbours_Å": "H 0.00 0.00 0.51; Ni -1.20 -1.20 -0.08; Ni -1.20 1.21 -0.08; Ni 1.21 -1.20 -0.08; Ni 1.21 1.21 -0.08"}}, {"site_under_the_outermost_atoms_Å": 3.4, "the_guest_lies": "at the side of the vacancy, whose own cost these energies include", "formation_energy_eV": {"rev-vdW-DF2": 1.38, "RPBE": 1.42, "BEEF-vdW": 1.52, "r²SCAN+rVV10": 1.46, "range": "0.14 eV, 10% of their mean size", "signs": "agree"}, "energy_over_that_at_5.2_Å_eV": {"rev-vdW-DF2": 0.03, "RPBE": 0.06, "BEEF-vdW": 0.04, "r²SCAN+rVV10": 0.06, "range": "0.03 eV, of values near zero", "signs": "too near zero to tell"}, "in_rev-vdW-DF2": {"move_off_the_site_Å": 1.12, "height_over_the_clean_face's_outermost_atoms_Å": -4.09, "nearest_neighbours_Å": {"Ni": [1.67, 1.68, 1.68]}, "bader_charge_e": -0.13, "largest_move_of_a_film_atom_Å": 0.05, "change_of_the_cell's_moment_μB": -1.2, "it_and_its_neighbours_Å": "H 0.00 0.00 -4.09; Ni 0.00 -1.54 -3.45; Ni -1.23 -0.29 -5.19; Ni 1.24 -0.29 -5.19"}}, {"site_under_the_outermost_atoms_Å": 5.2, "the_guest_lies": "at the side of the vacancy, whose own cost these energies include", "formation_energy_eV": {"rev-vdW-DF2": 1.34, "RPBE": 1.36, "BEEF-vdW": 1.48, "r²SCAN+rVV10": 1.4, "range": "0.14 eV, 10% of their mean size", "signs": "agree"}, "in_rev-vdW-DF2": {"move_off_the_site_Å": 1.44, "height_over_the_clean_face's_outermost_atoms_Å": -3.75, "nearest_neighbours_Å": {"Ni": [1.76, 1.76, 1.76, 1.76, 2.04]}, "bader_charge_e": -0.14, "largest_move_of_a_film_atom_Å": 0.06, "change_of_the_cell's_moment_μB": -1.1, "it_and_its_neighbours_Å": "H 0.00 0.00 -3.75; Ni -1.23 1.23 -3.51; Ni 1.23 1.23 -3.51; Ni -1.23 -1.23 -3.51; Ni 1.23 -1.23 -3.51; Ni 0.00 0.00 -1.72"}}], "run_times": ["rev-vdW-DF2 single points on a crystal at several volumes in VASP (1 atoms): 356 s on 16 vCPUs (AMD EPYC).", "RPBE single points on a crystal at several volumes in VASP (1 atoms): 41 s on 16 vCPUs (AMD EPYC).", "BEEF-vdW single points on a crystal at several volumes in VASP (1 atoms): 380 s on 16 vCPUs (AMD EPYC).", "r²SCAN+rVV10 single points on a crystal at several volumes in VASP (1 atoms): 106 s on 16 vCPUs (AMD EPYC).", "a search with the learned potential PET-MAD, 5 runs (63 atoms): 63 to 82 s each on 16 vCPUs (AMD EPYC, Intel Xeon).", "rev-vdW-DF2 relaxation of a slab in VASP, with the learned potential PET-MAD choosing the steps, 9 runs (63 atoms): 2,292 to 3,614 s each on 16 vCPUs (AMD EPYC, Intel Xeon).", "rev-vdW-DF2 single point on a slab in VASP, with Bader's charges by critic2, 7 runs (63 atoms): 1,710 to 4,237 s each on 16 vCPUs (AMD EPYC).", "RPBE, BEEF-vdW and r²SCAN+rVV10 single points on a slab in VASP, 5 runs (63 atoms): 15,451 to 31,651 s each on 16 vCPUs (AMD EPYC, Intel Xeon).", "a run of VASP, with no result as it stopped with an error: 36,528 s on 16 vCPUs (AMD EPYC).", "rev-vdW-DF2 relaxation of a molecule, and its single points in four functionals, in VASP (2 atoms): 132 s on 16 vCPUs (AMD EPYC)."]}